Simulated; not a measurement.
{"formula": "AgZn6In", "space_group": "Pmm2", "property": "optical response and colour of a metal", "method": {"name": "r²SCAN", "program": "dft", "known_error": "In our tests on 21 metals, its reflectance near 633 nm missed the measured one by 4 percentage points in the median, but by 19 to 28 in copper, TiN and AuAl₂, and in an earlier test by 38 in VN."}, "notes": ["The spectrum is that of independent particles, without local fields or spin–orbit coupling. The free electrons' damping isn't calculated, but taken as 0.1 eV. The transitions between bands are smeared by 0.1 eV, and their lifetimes, which would smooth peaks and dips, are left out.", "A reflectance is a flat surface's at normal incidence, and the colour is that of its mirror reflection in daylight. They and ε are means over polarisations. The film is free-standing and has that mean ε, and the sunlight is AM1.5G. The sphere is far smaller than the wavelength, and a value for a range is a mean over photon energy.", "The lowest plasmon is taken as the first energy at which ε₁ rises through zero with an ε₂ under 2, or under 5 if that zero is sharp. The strongest peak of energy loss can lie far higher. Over 8 eV ε₁ often grazes zero, so the plasmon can be many eV wide, and another zero could have counted. Its energy hasn't been tested against measurement."], "structure": {"cell": {"a": 4.82, "b": 5.548, "c": 4.762}, "sites": [["Ag", "1a", 0, 0, 0], ["Zn", "1b", 0, 0.5, 0.0308], ["Zn", "1c", 0.5, 0, 0.6751], ["Zn", "2g", 0, 0.2435, 0.502], ["Zn", "2h", 0.5, 0.2337, 0.1785], ["In", "1d", 0.5, 0.5, 0.679]], "relaxed_in": "r²SCAN", "starting_structure": "a calculated one from the Alexandria database"}, "values": {"unscreened_plasma_energy_of_free_electrons_eV": 7.83, "least_unscreened_plasma_energy_over_polarisations_eV": 6.99, "polarisation_of_plasmon_and_onset": "along a", "lowest_plasmon_eV": 11.67, "interband_onset_eV": null, "reflectance_percent": {"450 nm": 85, "550 nm": 84, "633 nm": 82, "650 nm": 82}, "permittivity_at_633_nm": {"ε1": -38, "ε2": 39}, "interband_ε2": {"0.5 eV": 88, "0.75 eV": 51, "1 eV": 40, "1.25 eV": 57, "1.5 eV": 60, "2 eV": 36, "3 eV": 8.8, "5 eV": 1.5}, "plasmonic_quality_−ε1/ε2_at_633_nm": 0.97, "colour_CIELAB": {"L*": 93, "a*": -1, "b*": -1, "C*": 1}, "sunlight_absorbed_by_an_opaque_piece_percent": 18, "daylight_through_a_10_nm_film_percent": 9, "width_of_hyperbolic_range_eV": 0.0, "absorption_of_a_small_sphere_in_water_um2_per_um3": {"400 to 700 nm": 4.7, "700 to 1350 nm": 1.9}, "mean_interband_ε2_from_800_to_2500_nm": 56}, "ground_state": {"method": "r²SCAN", "program": "dft", "energy_above_hull_meV_per_atom": 83, "magnetic_order": "none"}, "notes_on_the_results": {"notes": ["The free electrons' plasma energy is 7.83 eV (9.2 along a, 7.0 along b and 7.1 along c). The plasmon is given for light polarised along a, where the crystal conducts best. With the transitions between bands, the lowest plasmon lies at 11.67 eV, where that polarisation's ε₁ rises through zero and ε₂, with the free electrons' part, is 0.86.", "Up to 8 eV, the mean ε₂ of the transitions between bands has a local peak of 61 at 1.4 eV. For light polarised along a, the ε₂ of the transitions between bands is already over 1 at 0.3 eV, the lowest energy that is looked at, so no onset is given. A clear window, in which it stays under 1 just above the plasmon, is looked for only where the plasmon lies under 5 eV.", "At 633 nm, depending on the polarisation, it reflects 86% along a, 81% along b and 78% along c, a contrast of 8 points.", "The absorption of a small sphere of it in water has no strong, clear peak between 0.5 and 5 eV, but rises to 93 μm² per μm³ by 5 eV. The sphere's plasmon needs ε₁ near −3.5 and a small ε₂.", "From 1.09 eV to 1.31 eV, ε₁ is negative for one polarisation and positive for another. But to count as hyperbolic it has to be larger in size than ε₂ in both, and no such range is 0.05 eV wide. Within that stretch it comes nearest at 1.16 eV, where ε is −65 + 47i along a, 6.7 + 60i along b and 2.9 + 53i along c."]}, "run_times": {"this_property": ["r²SCAN single point with independent-particle optics (8 atoms, 490 k-points, 245-point k-mesh for the optics, 93 bands, k·p interpolation between the k-points): 64 s on 4 vCPUs (AMD EPYC)."]}}